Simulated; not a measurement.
{"formula": "BaAu4", "space_group": "I4/mmm", "property": "optical response and colour of a metal", "method": {"name": "r²SCAN", "program": "dft", "known_error": "In our tests on 21 metals, its reflectance near 633 nm missed the measured one by 4 percentage points in the median, but by 19 to 28 in copper, TiN and AuAl₂, and in an earlier test by 38 in VN."}, "notes": ["The spectrum is that of independent particles, without local fields or spin–orbit coupling. The free electrons' damping isn't calculated, but taken as 0.1 eV. The transitions between bands are smeared by 0.1 eV, and their lifetimes, which would smooth peaks and dips, are left out.", "A reflectance is a flat surface's at normal incidence, and the colour is that of its mirror reflection in daylight. They and ε are means over polarisations. The film is free-standing and has that mean ε, and the sunlight is AM1.5G. The sphere is far smaller than the wavelength, and a value for a range is a mean over photon energy.", "r²SCAN puts the filled d bands of Au too high, so any transitions from them begin too low, in a true metal by some tenths of an eV.", "The lowest plasmon is taken as the first energy at which ε₁ rises through zero with an ε₂ under 2, or under 5 if that zero is sharp."], "values": {"unscreened_plasma_energy_of_free_electrons_eV": 3.91, "least_unscreened_plasma_energy_over_polarisations_eV": 2.33, "polarisation_of_plasmon_and_onset": "across c", "lowest_plasmon_eV": null, "interband_onset_eV": null, "reflectance_percent": {"450 nm": 40, "550 nm": 48, "633 nm": 56, "650 nm": 59}, "permittivity_at_633_nm": {"ε1": -6.1, "ε2": 11}, "interband_ε2": {"0.5 eV": 16, "0.75 eV": 16, "1 eV": 33, "1.25 eV": 44, "1.5 eV": 21, "2 eV": 11, "3 eV": 11, "5 eV": 5.4}, "plasmonic_quality_−ε1/ε2_at_633_nm": 0.54, "colour_CIELAB": {"L*": 75, "a*": 4, "b*": 8, "C*": 9}, "sunlight_absorbed_by_an_opaque_piece_percent": 44, "daylight_through_a_10_nm_film_percent": 42, "width_of_hyperbolic_range_eV": 0.19, "absorption_of_a_small_sphere_in_water_um2_per_um3": {"400 to 700 nm": 24, "700 to 1350 nm": 5.7}, "mean_interband_ε2_from_800_to_2500_nm": 27}, "structure": {"cell": {"a": 4.65, "c": 11.325}, "sites": [["Ba", "2a", 0, 0, 0], ["Au", "4d", 0, 0.5, 0.25], ["Au", "4e", 0, 0, 0.3836]], "relaxed_in": "r²SCAN", "starting_structure": "a calculated one from the Alexandria database"}, "ground_state": {"method": "r²SCAN", "program": "dft", "energy_above_hull_meV_per_atom": 38, "magnetic_order": "none"}, "notes_on_the_results": {"notes": ["The free electrons' plasma energy is 3.91 eV (4.5 across c and 2.3 along c). The plasmon is given for light polarised across c, where the crystal conducts best. That polarisation's ε₁ first rises through zero at 0.89 eV, but with an ε₂ of 23 that is too damped to count as a plasmon. That polarisation has no plasmon up to 21 eV.", "Up to 8 eV, the mean ε₂ of the transitions between bands has local peaks of 46 at 1.2 eV and 11 at 2.9 eV. For light polarised across c, the ε₂ of the transitions between bands is already over 1 at 0.3 eV, the lowest energy that is looked at, so no onset is given.", "At 633 nm, by axis, ε is −3.1 + 10i across c and −12 + 14i along c. Depending on the polarisation, it reflects 50% across c and 69% along c, a contrast of 19 points.", "The absorption of a small sphere of it in water has no strong, clear peak between 0.5 and 5 eV, but rises to 75 μm² per μm³ by 5 eV. The sphere's plasmon needs ε₁ near −3.5 and a small ε₂.", "From 0.44 eV to 0.63 eV the crystal is hyperbolic: ε₁ is negative for one polarisation and positive for another, and in both larger in size than ε₂. The loss matters least at 0.49 eV, where ε is −55 + 36i across c and 19 + 12i along c. Its lower end is set by the positive ε₁, and just beyond it ε is 12 + 13i along c. Its upper end is set by the negative ε₁, and just beyond it ε is −25 + 25i across c."]}, "run_times": {"this_property": ["r²SCAN single point with independent-particle optics (5 atoms, 512 k-points, 84 bands, k·p interpolation between the k-points): 55 s on 4 vCPUs (AMD EPYC)."]}}